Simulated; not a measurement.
{"formula": "Y4PdIn", "space_group": "F-43m", "property": "relaxed structure and formation energy", "method": {"name": "r²SCAN", "program": "dft", "known_error": "On alloys and other crystals with few anions or none in our tests, it missed measured formation enthalpies by 0.05 eV per atom and volumes by 1.5% on average. Its competing phases and elements may have used any of our builds. Put on one zero, their energies agreed within 0.13 meV per atom in nine of ten, but about one magnetic run in fifty ended in another state."}, "notes": ["A learned potential took the relaxation's first steps, and DFT finished it. No distortion of lower symmetry was looked for, except any that an order of spins or orbitals brings, so the crystal may be unstable against one.", "The hull is built from a list of measured and predicted phases of these elements, in the same method. Most of those were relaxed by a learned potential and then loosely by DFT, which in a few left the potential's cell as it was.", "In our tests the cohesive energies of 22 transition metals missed by 0.4 eV per atom on average, and a compound carries its elements' errors in proportion.", "The states at the Fermi level are averaged over about 0.1 eV.", "A label such as Y1 counts that element's sites, in the structure's order.", "The formation energy is relative to hcp Y (ferromagnetic in r²SCAN, unlike the real metal; the moments lower that metal by about 40 meV per Y atom), fcc Pd (ferromagnetic in r²SCAN, unlike the real metal; the moments lower that metal by about 10 meV per Pd atom) and tetragonal In.", "Our list of phases has no other structure of this formula, so none was compared."], "caution": "Some of these results are doubtful; see the notes after them.", "structure": {"cell": {"a": 13.792}, "sites": [["Y", "16e", 0.1029, 0.1029, 0.1029], ["Y", "24f", 0.314, 0, 0], ["Y", "24g", 0.5601, 0.25, 0.25], ["Pd", "16e", 0.8941, 0.8941, 0.8941], ["In", "16e", 0.334, 0.334, 0.334]], "relaxed_in": "r²SCAN", "before_relaxation": {"source": "a calculated one from the Alexandria database", "space_group": "F-43m", "cell": {"a": 13.806}, "sites": [["Y", "16e", 0.1032, 0.1032, 0.1032], ["Y", "24f", 0.3137, 0, 0], ["Y", "24g", 0.5605, 0.25, 0.25], ["Pd", "16e", 0.8943, 0.8943, 0.8943], ["In", "16e", 0.3337, 0.3337, 0.3337]]}}, "values": {"formation_energy_eV_per_atom": -0.574, "energy_above_hull_meV_per_atom": 5, "cohesive_energy_eV_per_atom": 4.4, "band_gap_eV": 0.0, "states_at_fermi_level_per_eV_per_atom": 0.94, "unenhanced_sommerfeld_coefficient_mJ_per_K2_per_mol_of_atoms": 2.21, "density_g_per_cm3": 5.84, "volume_Å3_per_atom": 27.33, "magnetic_order": "ferromagnetic", "kind_of_order_is_decided_in_this_method": false, "net_moment_μB_per_formula_unit": 0.6, "dimensions_of_bonding": 3, "is_polar": false, "nearest_neighbours_Å": {"Y–Pd": 2.88, "Y–In": 3.25}, "neighbours": {"Y1": "3 Pd at 2.88 Å, 3 In at 3.42 Å and 6 Y (3 at 3.54 and 3 at 3.64 Å)", "Y2": "2 In at 3.25 Å, 2 Pd at 3.54 Å and 10 Y (2 at 3.54, 4 at 3.63 and 4 at 3.65 Å)", "Y3": "2 Pd at 2.88 Å (155° apart), 2 In at 3.52 Å and 10 Y (2 at 3.64, 4 at 3.65 and 4 at 3.70 Å)", "Pd": "9 Y (6 at 2.88 and 3 at 3.54 Å)", "In": "9 Y (3 at 3.25, 3 at 3.42 and 3 at 3.52 Å) and 3 In at 3.28 Å [icosahedron]"}, "lowest_mixture_of_other_formulas": [{"formula": "Y14Pd3In3", "space_group": "P4_2/nmc", "share_of_atoms": 0.556, "formation_energy_eV_per_atom": -0.533, "structure_is_by_analogy": true}, {"formula": "Y8PdIn3", "space_group": "P6_3mc", "share_of_atoms": 0.333, "formation_energy_eV_per_atom": -0.543, "structure_is_from": "our own calculations"}, {"formula": "YPd", "space_group": "Cmcm", "share_of_atoms": 0.111, "formation_energy_eV_per_atom": -0.921, "structure_is_from": "the Materials Project"}], "energy_above_that_mixture_meV_per_atom": 5}, "notes_on_the_results": {"notes": ["The relaxed crystal is itself among the listed phases, one from Alexandria.", "The magnetic order is undecided, since the lowest states are too close to rank with confidence. DFT often gives a metal weak moments that the real one lacks, so this one's may not be real."]}, "run_times": {"relaxation_and_ground_state": ["The learned potential PET-MAD, first guess at the structure, which DFT may not use (24 atoms): 14 s on 4 vCPUs (AMD EPYC).", "r²SCAN single point, 3 runs (24 atoms): from 18 s (4×4×4 k-mesh, light settings) to 40 s (5×5×5 k-mesh) on 4 vCPUs (Intel Xeon), summing to 95 s.", "r²SCAN single point, 12 runs (spin-polarised): from 15 s to 2.1 min (both of those: 24 atoms, 4×4×4 k-mesh, light settings) on 16 vCPUs (Intel Xeon), summing to 8.7 min.", "r²SCAN relaxation, 2 runs (24 atoms, 4 steps): 25 s (5×5×5 k-mesh) and 67 s (4×4×4 k-mesh, spin-polarised) on 16 vCPUs (Intel Xeon).", "r²SCAN single point with band energies (24 atoms, 5×5×5 k-mesh, bands at 32 k-points, spin-polarised): 84 s on 16 vCPUs (Intel Xeon).", "Together these used 3.2 vCPU-hours."]}}